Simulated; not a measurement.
{"formula": "ZrGa2", "space_group": "Cmmm", "property": "surface energy and work function", "of": {"face": "(0 0 1)", "termination": "half a plane of Ga, with Zr2Ga at 2.07 Å beneath it as cut"}, "method": {"name": "r²SCAN on a slab", "program": "dft", "known_error": "In our r²SCAN tests, work functions were 0.2 eV too low on average and up to 0.7 (37 faces of 16 crystals), and five elements' mean surface energies within 21% of measurement; compounds' are untested."}, "notes": ["The surface stress is rough: in our test on one face of a metal, it went from 0.8 to 1.9 N/m with the mesh and the thickness.", "The cut leaves half of one plane on each side, and a face that ends in a whole plane can have very different values.", "The cut breaks 31.1 Zr–Ga (2.83 to 3.03 Å) and 23.3 Ga–Ga (2.71 to 3.10 Å) bonds per nm², for the two new faces together.", "The slab is bare and stoichiometric. A learned potential (PET-OMat) chose its cut and starting positions, from which r²SCAN relaxed it. A reconstruction may have been missed, and no other thickness was tried.", "The remaining notes are on the crystal's structure and ground state.", "A real form can lie above another if it is made at high pressure or temperature. DFT can also misrank two forms, as r²SCAN puts rutile above anatase, and hcp Co above bcc."], "structure": {"cell": {"a": 3.98, "b": 12.92, "c": 4.131}, "sites": [["Zr", "4i", 0, 0.3506, 0], ["Ga", "2a", 0, 0, 0], ["Ga", "2c", 0.5, 0, 0.5], ["Ga", "4j", 0, 0.1789, 0.5]], "relaxed_in": "r²SCAN", "starting_structure": "a measured one from the Crystallography Open Database", "slab": {"atoms": 48, "thickness_A": 16.5, "surface_cell": {"a": 3.98, "b": 12.92, "gamma": 90.0}}}, "values": {"surface_energy_J_per_m2": 1.8, "work_function_eV": 4.12, "tensile_surface_stress_averaged_over_directions_N_per_m": 1.3, "outer_atoms_move_out_from_slab_middle_A": {"Ga": {"least": -0.22, "greatest": -0.04}}}, "ground_state": {"method": "r²SCAN", "program": "dft", "energy_above_hull_meV_per_atom": 26, "magnetic_order": "none"}, "notes_on_the_results": {"notes": ["Another cut of this face gives 1.92 J/m², as the mean of its two sides.", "The remaining notes are on the crystal's structure and ground state.", "The crystal lies 26 meV per atom above another structure of this formula, one from our own calculations in space group Imma."]}, "run_times": {"this_property": ["The learned potential PET-OMat, first guess at the structure, which DFT may not use (6 atoms): 10 s on 4 vCPUs (AMD EPYC).", "The learned potential PET-OMat, screening and relaxations of candidate slabs, 3 runs (at most 112 atoms): from 53 s (1 face) to 3.0 min (13 faces) on 16 vCPUs (AMD EPYC), summing to 5.0 min.", "r²SCAN relaxation in a fixed cell, 5 runs (cell with vacuum): from 15 s (12 atoms, 90 k-points, 4 steps) to 73 s (24 atoms, 60 k-points, 7 steps) on 16 vCPUs (AMD EPYC), summing to 4.5 min.", "r²SCAN single point, 9 runs: from 11 s (6 atoms, 2,016 k-points) to 64 s (48 atoms, 56 k-points, cell with vacuum) on 16 vCPUs (AMD EPYC), summing to 5.1 min.", "r²SCAN single point (6 atoms, 1,792 k-points): 34 s on 4 vCPUs (AMD EPYC).", "Together these used 3.9 vCPU-hours.", "These runs were for 5 cuts of its faces together."]}}